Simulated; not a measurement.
{"formula": "MgAu3In", "space_group": "P2_1/m", "property": "Mössbauer parameters", "of": {"nucleus": "197Au"}, "method": {"name": "r²SCAN", "program": "dft", "known_error": "Those of linear gold(I) were 11 to 38% too small, and those of square-planar gold(III) up to 1.9 mm/s off, most of all where the measured one is near zero."}, "notes": ["Spin–orbit coupling is left out, which can move the gradients at and beside Au and In. In our tests it moved some heavy elements' by next to nothing, and Bi's in Bi₂Se₃ by over half.", "Where the asymmetry is near 1, the signs and Vzz's axis say little.", "The line was fitted to shifts from −1.47 to +2.45 mm/s, so one outside that range may be further off."], "values": {"sites": {"Au1": {"isomer_shift_mm_per_s": null, "quadrupole_splitting_mm_per_s": -1.56, "Vzz_1e21_V_per_m2": -13.2, "asymmetry": 0.84, "Vzz_axis": "at 45° to its shortest bond (to In)"}, "Au2": {"isomer_shift_mm_per_s": null, "quadrupole_splitting_mm_per_s": -1.12, "Vzz_1e21_V_per_m2": -9.76, "asymmetry": 0.72, "Vzz_axis": "along its bonds to Au and Mg"}, "Au3": {"isomer_shift_mm_per_s": null, "quadrupole_splitting_mm_per_s": 2.74, "Vzz_1e21_V_per_m2": 25.8, "asymmetry": 0.04, "Vzz_axis": "towards a neighbouring Mg"}}}, "structure": {"cell": {"a": 4.931, "b": 4.867, "c": 8.513, "beta": 96.87}, "sites": [["Mg", "2e", 0.162, 0.25, 0.1356], ["Au", "2e", 0.0892, 0.25, 0.7917], ["Au", "2e", 0.6432, 0.25, 0.9797], ["Au", "2e", 0.6855, 0.25, 0.3195], ["In", "2e", 0.5705, 0.25, 0.6259]], "relaxed_in": "r²SCAN", "starting_structure": "a calculated one from the Alexandria database"}, "ground_state": {"method": "r²SCAN", "program": "dft", "energy_above_hull_meV_per_atom": 63, "magnetic_order": "none"}, "notes_on_the_results": {"notes": ["The parameters are for atoms at rest. Velocities are for the γ ray of 77.3 keV. The splitting has the sign of eQVzz, for the ground level's tabulated quadrupole moment Q of +547 mb (Stone, IAEA, INDC(NDS)-0833, 2021). A site's number counts its element's sites in the structure's order.", "At Au1 the isomer shift comes out as +2.53 mm/s.", "At Au2 the isomer shift comes out as +2.51 mm/s.", "At Au3 the isomer shift comes out as +3.47 mm/s.", "By Löwdin's projections in the DFT code, Au1's d orbitals hold 9.75 electrons, and dxy + dx²−y² − (dxz + dyz)/2 − dz² is +0.04, with z along the axis of Vzz; Au2's d orbitals hold 9.79 electrons, and dxy + dx²−y² − (dxz + dyz)/2 − dz² is 0.00, with z along the axis of Vzz; Au3's d orbitals hold 9.72 electrons, and dxy + dx²−y² − (dxz + dyz)/2 − dz² is −0.07, with z along the axis of Vzz. These counts move charge from anions to cations, so they compare only between sites with like neighbours, and to about 0.03 electron. A positive imbalance makes Vzz more positive, but uneven p orbitals, which aren't counted, often outweigh it.", "The isomer shift is against a source in Pt, from the density at the nucleus by a straight line that is fitted to the measured shifts of 12 sites. It misses those by nearly a fifth of their range, so the shift isn't given as a value."]}, "run_times": {"this_property": ["r²SCAN single point with electric field gradients (10 atoms, 1,960 k-points): 81 s on 16 vCPUs (Intel Xeon).", "r²SCAN single point with electric field gradients on a coarser k-mesh as a check (10 atoms, 968 k-points): 2.7 min on 4 vCPUs (Intel Xeon).", "r²SCAN single point (10 atoms, 420 k-points): 21 s on 16 vCPUs (Intel Xeon).", "Together these used 38 vCPU-minutes."]}}